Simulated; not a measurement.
{"formula": "ZrPdAl2", "space_group": "P4/mmm", "property": "orbital make-up of the electronic states", "method": {"name": "r²SCAN, with Löwdin's projections of the states", "program": "our DFT code", "known_error": "In our tests on 61 crystals, our DFT code and VASP agreed within 0.05 eV on a centre and 1 point on a share nine times in ten, but another choice of orbitals often changes a share by 10 to 60% of itself, and typically moves a centre by 0.1 eV, or by 0.3 for an early metal's d and 0.7 for a metal's p."}, "notes": ["Our DFT code projects the states on free atoms' orbitals, made orthogonal by Löwdin's method, and our own script averages over energy, so counts and shares are approximate.", "A shell's centre is the mean energy of the middle 80% of its filled states, over all its element's atoms, and its marks are the means around their 10% and 90% points. Its count includes its share of the bonds, so a formally empty shell has one too.", "Energies are from the Fermi level, and states are counted down to −12 eV, or −17 for Zr 4d and Al 3p. A shell may have gaps between its marks, so its centre is a mean and needn't be a level. Weight in a distant band can pull a mark far out, and the centre too.", "Densities of states are of both spins, and are converged to about 5%, except beside narrow peaks and in dips. Those at the Fermi level are averaged over about 0.1 eV, so beside a steep edge they take in its tail.", "The rest of the states lies in shells that aren't named, such as most elements' outer s, or in no orbital, as between the atoms. Most metals' empty p shells aren't projected on, so their neighbours' counts and shares take in part of that weight."], "structure": {"cell": {"a": 3.058, "c": 7.101}, "sites": [["Zr", "1a", 0, 0, 0], ["Pd", "1b", 0, 0, 0.5], ["Al", "2h", 0.5, 0.5, 0.2884]], "relaxed_in": "r²SCAN", "starting_structure": "a calculated one from the Alexandria database"}, "values": {"filled_shells": {"Zr 4d": {"electrons_per_atom": 3.2, "centre_eV": -1.7, "lower_mark_eV": -4.5, "upper_mark_eV": -0.4}, "Pd 4d": {"electrons_per_atom": 9.4, "centre_eV": -4.09, "lower_mark_eV": -6.0, "upper_mark_eV": -2.2}, "Al 3p": {"electrons_per_atom": 2.2, "centre_eV": -3.37, "lower_mark_eV": -7.1, "upper_mark_eV": -0.7}}, "states_at_the_fermi_level_per_eV_per_atom": 0.31, "mean_states_per_eV_per_atom_in_ranges_from_the_fermi_level": {"−1.5 to 0 eV": 0.59, "−0.3 to 0 eV": 0.4, "0 to 0.3 eV": 0.28, "0 to 1.5 eV": 0.32}, "shares_at_the_fermi_level_percent": {"Zr 4d": 51, "Al 3p": 29, "Pd 4d": 10, "the rest": 9}, "states_at_the_fermi_level_per_eV_per_atom_of_its_element": {"Zr 4d": 0.63, "Pd 4d": 0.13, "Al 3p": 0.18}}, "ground_state": {"method": "r²SCAN", "program": "our DFT code", "energy_above_hull_meV_per_atom": 66, "magnetic_order": "none"}, "notes_on_the_results": {"notes": ["Within 1.5 eV of the Fermi level the density of states, per eV and atom and averaged over about 0.1 eV, is highest (0.72) at −1.15 eV. Within 1.5 eV of the Fermi level it is lowest (0.24) at +1.30 eV.", "The remaining notes are on the crystal's structure and ground state.", "Another structure of this formula, one from Alexandria in space group Cmcm, lies 31 meV per atom below the crystal."]}, "run_times": {"this_property": ["Our DFT code, r²SCAN single point with density of states (4 atoms, 720 k-points, 4,410-point k-mesh for the density of states): 14 s on 4 vCPUs (Intel Xeon)."]}}